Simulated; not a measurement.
{"formula": "Na2SrAg2As2", "space_group": "R-3m", "property": "electric field gradients and quadrupole couplings", "method": {"name": "r²SCAN", "program": "dft", "known_error": "In our tests on 74 crystals, 83 quadrupole couplings of various elements lay typically 10% from the measured ones, and within 25% four times in five, though small ones can be far off."}, "notes": ["The gradients are for atoms at rest. Vzz is the tensor's principal value of largest size. A coupling is the size of eQVzz/h, for the isotope's tabulated quadrupole moment Q (Stone, IAEA, INDC(NDS)-0833, 2021)."], "caution": "Some of these results are doubtful; see the notes after them.", "values": {"sites": {"Na": {"Vzz_1e21_V_per_m2": -0.26, "asymmetry": 0.0, "isotope": "23Na", "quadrupole_coupling_size_MHz": 0.656, "highest_NQR_line_MHz": 0.328}, "Sr": {"Vzz_1e21_V_per_m2": 0.43, "asymmetry": 0.0, "isotope": "87Sr", "quadrupole_coupling_size_MHz": 3.2, "highest_NQR_line_MHz": 0.534}, "Ag": {"Vzz_1e21_V_per_m2": 17.9, "asymmetry": 0.0}, "As": {"Vzz_1e21_V_per_m2": -6.97, "asymmetry": 0.0, "Vzz_axis": "along c", "isotope": "75As", "quadrupole_coupling_size_MHz": 52.4, "highest_NQR_line_MHz": 26.2}}}, "structure": {"cell": {"a": 4.603, "c": 26.288}, "sites": [["Na", "6c", 0, 0, 0.1368], ["Sr", "3a", 0, 0, 0], ["Ag", "6c", 0, 0, 0.4147], ["As", "6c", 0, 0, 0.2552]], "relaxed_in": "r²SCAN", "starting_structure": "a calculated one from the Alexandria database"}, "ground_state": {"method": "r²SCAN", "program": "dft", "energy_above_hull_meV_per_atom": 32, "magnetic_order": "none"}, "notes_on_the_results": {"notes": ["By Löwdin's projections, As's p orbital along the axis of Vzz holds 1.54 electrons, and the two across it 1.41 each on average. These counts move charge from anions to cations, so they compare only between sites with like neighbours, and to about 0.03 electron. In our tests an imbalance of under 0.2 electron followed the gradient poorly.", "At Na, Sr and Ag, a coarser mesh of k-points may change the gradient by up to a quarter, or by 0.04 × 10²¹ V/m² where it is small.", "The remaining notes are on the crystal's structure and ground state.", "The ground state's bands, in r²SCAN, touch or overlap only slightly, and that functional can close a real gap."]}, "run_times": {"this_property": ["r²SCAN single point with electric field gradients (7 atoms, 2,916 k-points): 19 s on 16 vCPUs (Intel Xeon).", "r²SCAN single point with electric field gradients (7 atoms, 1,372 k-points): 35 s on 4 vCPUs (Intel Xeon).", "r²SCAN single point (7 atoms, 578 k-points): 31 s on 4 vCPUs (Intel Xeon).", "Together these used 9.5 vCPU-minutes."]}}